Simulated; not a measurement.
{"formula": "ScVRu", "space_group": "Cmcm", "property": "altermagnetism and spin splitting", "method": {"name": "r²SCAN", "program": "dft", "known_error": "Its classing of a given order agreed with a second analysis for all 137 antiferromagnets in our tests, so it is as sure as the calculated order and structure."}, "notes": ["In the calculated order, spins are opposed in half of the V–V pairs at 2.73 Å and in all at 3.13 Å. The real crystal's pattern can be another.", "The remaining notes are on the crystal's structure and ground state.", "r²SCAN can give a metal moments that are too large, or that the real one lacks, and can choose the wrong order."], "caution": "The crystal's structure or ground state is in some doubt; see the notes after the results.", "values": {"is_altermagnet": false, "largest_spin_moment_within_a_sphere_μB": 0.93}, "structure": {"cell": {"a": 3.133, "b": 13.71, "c": 4.417}, "sites": [["Sc", "4c", 0, 0.0812, 0.25], ["V", "4c", 0, 0.7628, 0.25], ["Ru", "4c", 0, 0.4056, 0.25]], "relaxed_in": "r²SCAN", "starting_structure": "a calculated one from the Alexandria database"}, "ground_state": {"method": "r²SCAN", "program": "dft", "energy_above_hull_meV_per_atom": 89, "magnetic_order": "antiferromagnetic"}, "notes_on_the_results": {"notes": ["It isn't an altermagnet, since a translation takes one spin's atoms to the other's, which makes the two spins' bands the same at every k-point. None of the orders that were searched is one.", "The remaining notes are on the crystal's structure and ground state.", "In its magnetic order, a distortion strains the crystal by up to 0.6% and shifts atoms by up to 0.02 Å, which is averaged out in the structure that is given."]}}